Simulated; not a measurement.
{"formula": "CeIr4B4", "space_group": "P4_2/n", "property": "magnetic moments under pressure", "method": {"name": "r²SCAN, from cells of slightly less and more volume with the shape and atoms relaxed, at 0 K", "program": "dft", "known_error": "In our tests of r²SCAN on three strongly magnetic metals, the net moment's fall with pressure was within 12% of the measured one in two of them, but three times too small in YFe₂, and in 29 crystals whose d ln m/d ln V was 1 or more, another meta-GGA found no magnetic order in half, and typically differed by a factor of two in the rest."}, "notes": ["The values leave out spin–orbit coupling.", "The remaining notes are on the crystal's structure and ground state.", "A real form can lie above another if it is made at high pressure or temperature. DFT can also misrank two forms, as r²SCAN puts rutile above anatase, and hcp Co above bcc.", "r²SCAN leaves the 4f electron of trivalent Ce at the Fermi level, which can make an insulator a metal. A partly filled 4f shell has several states in r²SCAN, and a calculation can end in one that is up to 0.1 eV per atom above the lowest.", "r²SCAN can give a metal moments that are too large, or that the real one lacks, and can choose the wrong order."], "caution": "Some of these results are doubtful; see the notes after them.", "values": {"log_moment_slope_with_log_volume": null, "hydrostatic_bulk_modulus_GPa": null}, "structure": {"origin_choice": 2, "cell": {"a": 7.688, "c": 3.95}, "sites": [["Ce", "2a", 0.25, 0.25, 0.25], ["Ir", "8g", 0.089, 0.6414, 0.1416], ["B", "8g", 0.0291, 0.9081, 0.1427]], "relaxed_in": "r²SCAN", "starting_structure": "a calculated one from the Materials Project"}, "ground_state": {"method": "r²SCAN", "program": "dft", "energy_above_hull_meV_per_atom": 9, "magnetic_order": "antiferromagnetic"}, "notes_on_the_results": {"notes": ["Under pressure the cell's shape doesn't follow smoothly, so the numbers that follow may be far off, and don't count as results. With 2% less and more volume (steps of 0.02 in ln V), and the shape and atoms relaxed, in the same magnetic order, the pressure changes by +5.07 and −4.25 GPa, which is a bulk modulus of 233 GPa. Each 1% of volume changes a by 0.38% and c by 0.23%. The integral of the spin density's size, which is 0.10 μB per atom, changes by −2.84% when squeezed and by +16.54% when stretched. Those make no single slope, as where the spin state changes. The squeezed side alone gives a d ln m/d ln V of 1.42 and the stretched side 8.27, and neither counts as a result.", "Its elastic constants didn't settle whether the structure is mechanically stable, and these results are for it with its symmetry kept.", "The remaining notes are on the crystal's structure and ground state.", "The crystal lies 9 meV per atom above another structure of this formula, one from our own calculations in space group P-1.", "In its magnetic order, a distortion strains the crystal by up to 0.3% and shifts atoms by up to 0.03 Å, which is averaged out in the structure that is given."]}, "run_times": {"this_property": ["r²SCAN relaxation in a fixed cell, 9 runs (36 atoms, 200 k-points, spin-polarised): from 9.6 min to 18 min (both of those: 6 steps) on 16 vCPUs, summing to 2.2 h."]}}